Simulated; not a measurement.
{"fragment": "BH2", "formula": "BH2", "covered_by": "acac*, 3 in the cell, or 1.6 a nm²", "abbreviations": {"acac": "acetylacetonate, C5H7O2"}, "face": "Ir(211)", "about": "Part of a network of reactions for the thermal atomic layer deposition of Ir on itself. The slab was cut from the crystal at rev-vdW-DF2's lattice (a = 3.859 Å), and is 8.5 Å thick, with its lowest 50% of atoms held. It has (111) terraces three atoms wide, between (100) steps. In rev-vdW-DF2's tests of this slab with Cl, CO and an adatom, a finer k-mesh than the energies' moved an energy of adsorption by up to 0.008 eV (0.4%), a wider cell (where the site was the same) by 0.009 eV (0.5%), and more held layers by 0.02 eV (1.2%), where the percentages are of those energies' mean size.", "method": "Plane-wave PAW DFT in our DFT code. rev-vdW-DF2 made the structures and vibrations, from starts that learned potentials proposed, and r²SCAN+rVV10, optB88-vdW and RPBE are single points on those structures. optB88-vdW is close kin to rev-vdW-DF2, so their agreement shows little. RPBE has no dispersion, so it binds large fragments too weakly, to the slab and to each other. A star marks what is adsorbed. Energies are electronic, with no zero-point energy unless they say so. PET-MAD ran with D3 dispersion. The slab is Ir120, with its lowest 60 atoms held, in a cell of 1.82 nm² by 27.5 Å, with a dipole correction. Its k-mesh is 2×2 shifted for structures and 2×2 shifted for energies, which are extrapolated from a Gaussian smearing of 0.2 eV. Each energy had a search for lower electronic states. rev-vdW-DF2's also tested for a magnet, and the other methods have spin only where it found one. In a bond or a structure the slab's atoms are marked (s) and the layer's (l), and z is from the slab's highest atom under the layer alone. Atoms count as bonded within 1.22 times the sum of their covalent radii plus 0.1 Å, and hollows of different stacking aren't told apart. Wavenumbers are with the slab held still, so by the reduced mass the stretch of a bond to one of its atoms is too low, by up to about half where that atom is much the lighter. The layer is held still too, so the stretch of a heavy atom's bond to one of its light atoms can be several times too low. The layer's copies are spectators, and whatever the equation names is added to them. Every structure has that same count, which stay whole on the slab but are arranged anew, and its energy is taken against the layer alone, as its own search arranged it, which needn't be the lowest way. What is added can squeeze the spectators into the rest of a small cell, which can cost more than on a wide face at this coverage. Only a metal atom that is added, bare or in a complex, may bond to spectators, and not if one of its ligands is their like. Any other bond to one counts as another species, and so as another step. Whether such a layer would form, or last at a process's temperature, isn't tested here.", "the_layer_alone_in_rev-vdW-DF2": {"copies_by_their_bonds": {"C to 1 Ir (×2); O to 1 Ir (×2)": 2, "C to 1 Ir (×3); O to 1 Ir (×2)": 1}}, "known_errors": ["Against 9 binding energies of H, O and small molecules on Ru, Rh and Ir, derived from measurements, the mean absolute error was 0.33 eV (29% of the mean size) in rev-vdW-DF2, 0.49 (43%) in r²SCAN+rVV10, 0.33 (29%) in optB88-vdW and 0.29 (25%) in RPBE. In rev-vdW-DF2, all of them were too strong. RPBE's error is mostly that of NH₃ and two alkanes, which it binds too weakly or not at all. In rev-vdW-DF2, 7 differences between them of over 0.2 eV (0.61 on average) were 25% off, and 100% had the right sign. So rev-vdW-DF2 missed our pass mark (0.2 eV and 25%, with differences under 50% off and 85% right in sign). Trends between faces are barely tested. No measured case had a halogen, a precursor or a large ligand, or was on Mo or a compound.", "That check is of clean faces. Among spectators only two values were checked, water's binding among O on Ru and CO's barrier to burning among O on Rh (with 0.44 of a layer, against the measured 0.5), and the mean absolute error was 0.18 eV (20% of the mean size) in rev-vdW-DF2, 0.33 (37%) in r²SCAN+rVV10, 0.18 (21%) in optB88-vdW and 0.27 (30%) in RPBE. These are too few for a pass.", "A lower arrangement may exist. A fragment that is no step's reactant has seldom had such a start.", "Of 161 random states and tops on covered faces, a search twice as long from another seed found one lower by over 0.1 eV for 29 (18%), by 1.12 eV at most, and only a higher one for 25. It found one for 1 of the 2 that had none.", "In 14 random cases with no spin in the narrower cells, VASP's r²SCAN+rVV10 gave the saddles' heights over their two ends within 0.008 eV of this program's on average (1.0% of their mean size), and 0.04 eV at worst."], "search": "The learned potential PET-MAD relaxed 66 starts, and then 48 changes to the lowest. Some were set aside, as it broke up (34 starts); it bonded to a spectator (7 starts); a spectator broke up (3 starts). Another learned potential relaxed the lowest again. DFT relaxed 4 of the proposed structures.", "reaction": "BH3(g) → BH2* + 0.5 H2(g)", "its_energy_eV": {"covered": {"rev-vdW-DF2": -2.36, "r²SCAN+rVV10": -2.69, "optB88-vdW": -2.15, "RPBE": -1.88, "range": "0.81 eV, 36% of their mean size (0.54 eV without RPBE)", "signs": "agree"}, "clean": {"rev-vdW-DF2": -2.45, "r²SCAN+rVV10": -2.79, "optB88-vdW": -2.23, "RPBE": -2.01}}, "rise_from_the_clean_face_eV": {"rev-vdW-DF2": 0.09, "r²SCAN+rVV10": 0.1, "optB88-vdW": 0.08, "RPBE": 0.12, "range": "0.04 eV, of values near zero (0.02 eV without RPBE)", "signs": "agree"}, "in_rev-vdW-DF2": {"bonded": "B to 3 Ir; H to 1 Ir (×2)", "bonded_on_the_clean_face": "B to 3 Ir; H to 1 Ir (×2)", "bonds_to_the_slab_Å": {"B1–Ir(s)": [2.05, 2.05, 2.09], "H2–Ir(s)": [1.8], "H3–Ir(s)": [1.79]}, "own_bonds_Å": {"B1–H2": 1.37, "B1–H3": 1.36}, "bader_charge_e": 0.09, "bader_charges_e": {"B1": 0.69, "H2": -0.3, "H3": -0.3}, "work_function_eV": {"the_layer_alone": 3.97, "with_it": 3.94}, "wavenumbers_cm-1": "389 454 521 530 637 677 1056 1707 1731", "to_the_nearest_spectators_Å": ["H2–O(l) 3.36", "B1–H(l) 3.66", "H3–H(l) 4.56"], "structure_Å": "B1 0.00 0.00 0.96; H2 0.67 -0.99 1.63; H3 0.21 1.17 1.63; Ir(s) -1.20 -0.25 -0.73; Ir(s) 0.77 1.63 -0.01; Ir(s) 1.35 -1.20 -0.02; O(l) 1.70 -4.16 2.04; H(l) -2.36 -2.70 1.75; H(l) 3.13 4.17 3.44"}, "notes": ["Some of the clean face's values are from a cell of another width."], "doubts": ["Some of these results are doubtful; see the notes after them."], "notes_on_the_results": {"doubts": ["In rev-vdW-DF2 1 of 4 starts of BH2* didn't stay as they were. The lowest of those became BH* + H*, 0.34 eV below the given state, which may be short-lived.", "In rev-vdW-DF2 1 of 3 starts of BH2* on the clean face didn't stay as they were. The lowest of those became BH* + H*, 0.32 eV below the given state, which may be short-lived."]}, "run_times": ["a search for a fragment's layers with the learned potential PET-MAD (260 atoms): 10,130 s on 16 vCPUs (AMD EPYC).", "anneals by molecular dynamics, and relaxations with a learned potential, and not DFT (162 atoms): 131 s on one shared H100.", "relaxations with a learned potential, and not DFT, 2 runs (162 to 165 atoms): 2 to 3 s each on one shared H100.", "rev-vdW-DF2 relaxation of a slab in our DFT code, 9 runs (162 to 165 atoms): 697 to 4,185 s each on 16 vCPUs (AMD EPYC, Intel Xeon).", "rev-vdW-DF2 single point on a slab in our DFT code, with a search for lower electronic states, 6 runs (162 to 165 atoms): 93 to 1,807 s each on 16 vCPUs (AMD EPYC, Intel Xeon).", "a search for a fragment's poses with the learned potential PET-MAD (123 atoms): 344 s on 16 vCPUs (AMD EPYC).", "a search for a fragment's poses among spectators with the learned potential PET-MAD (165 atoms): 1,380 s on 16 vCPUs (AMD EPYC).", "r²SCAN+rVV10 single point on a slab in our DFT code, with a search for lower electronic states, 3 runs (162 to 165 atoms): 349 to 380 s each on 16 vCPUs (AMD EPYC).", "optB88-vdW single point on a slab in our DFT code, with a search for lower electronic states, 3 runs (162 to 165 atoms): 122 to 160 s each on 16 vCPUs (AMD EPYC).", "RPBE single point on a slab in our DFT code, with a search for lower electronic states, 3 runs (162 to 165 atoms): 72 to 106 s each on 16 vCPUs (AMD EPYC).", "rev-vdW-DF2 force constants of an adsorbate by finite differences in our DFT code (165 atoms): 1,242 s on 16 vCPUs (Intel Xeon)."]}